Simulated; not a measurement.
{"formula": "Mg3HgS4", "space_group": "P-43m", "property": "band gap", "method": {"name": "HSE06, without phonons or spin–orbit coupling, but for the values that name the coupling", "program": "dft", "known_error": "In our tests on 150 semiconductors to which it gave 1 to 4 eV, HSE06 missed the measured gap by 0.3 eV on average, and was up to about 1 eV too narrow in ionic ones."}, "notes": ["The change that spin–orbit coupling makes to the gap is from HSE06 made self-consistent with it."], "structure": {"cell": {"a": 5.724}, "sites": [["Mg", "3c", 0, 0.5, 0.5], ["Hg", "1a", 0, 0, 0], ["S", "4e", 0.2587, 0.2587, 0.2587]], "relaxed_in": "r²SCAN", "starting_structure": "a calculated one, made by putting other elements into a structure from the Materials Project or the Crystallography Open Database and relaxing it with the learned potential PET-OMat"}, "values": {"band_gap_eV": 2.98, "gap_type": "direct", "valence_top_at": "Γ", "conduction_bottom_at": "Γ", "least_direct_gap_eV": 2.98, "band_gap_with_spin_orbit_eV": 2.94, "least_direct_gap_with_spin_orbit_eV": 2.94}, "ground_state": {"method": "r²SCAN", "program": "dft", "energy_above_hull_meV_per_atom": 34, "band_gap_eV": 2.4, "band_gap_with_spin_orbit_eV": 2.38, "magnetic_order": "none"}, "run_times": {"this_property": ["HSE06 single point with band energies (8 atoms, 54 k-points, bands at 2 k-points): 14 s on 16 vCPUs (AMD EPYC).", "HSE06 single point (8 atoms, 3×3×3 k-mesh): 7 s on 16 vCPUs (AMD EPYC).", "HSE06+SOC single point (8 atoms, 3×3×3 k-mesh): 21 s on 16 vCPUs (AMD EPYC).", "Together these used 11 vCPU-minutes."]}}